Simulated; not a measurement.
{"formula": "Ag4BiSb", "space_group": "F-43m", "property": "plasma frequency and Fermi velocity", "method": {"name": "r²SCAN", "program": "The DFT code and BoltzTraP2 26.3.1", "known_error": "In our tests on 28 metals, its plasma frequencies missed the measured ones by 13% in the median and were mostly too high, most of all in the magnets Fe and FeSn, at 1.7 and 2.6 times the measured."}, "notes": ["BoltzTraP2 interpolated the bands from 72 irreducible k-points. The sums over the Fermi surface are at 300 K, without spin–orbit coupling. The plasma frequency is Drude's, unscreened. All electrons are taken to have one mean free path λ, which isn't calculated. Correlations that make electrons heavier are left out."], "structure": {"cell": {"a": 7.99}, "sites": [["Ag", "16e", 0.625, 0.625, 0.625], ["Bi", "4a", 0, 0, 0], ["Sb", "4c", 0.25, 0.25, 0.25]], "relaxed_in": "r²SCAN", "starting_structure": "a calculated one from the Alexandria database"}, "values": {"plasma_frequency_eV": 5.66, "rms_fermi_velocity_1e5_m_per_s": 9.08, "resistivity_times_mean_free_path_1e-16_ohm_m2": 14.7}, "ground_state": {"method": "r²SCAN", "program": "dft", "energy_above_hull_meV_per_atom": 154, "magnetic_order": "none"}, "notes_on_the_results": {"notes": ["On their own k-mesh, these sums have 0.32 states per eV and atom at the Fermi level."]}, "run_times": {"this_property": ["r²SCAN single point with band energies, 2 runs (6 atoms, 7×7×7 k-mesh): 11 s (bands at 72 k-points) and 16 s (bands at 29 k-points) on 4 vCPUs.", "r²SCAN single point with band energies (6 atoms, 7×7×7 k-mesh, bands at 320 k-points): 21 s on 16 vCPUs (Intel Xeon).", "BoltzTraP2, band interpolation and Boltzmann transport, 2 runs (6 atoms, 4 bands): 9 s (72 irreducible k-points) and 12 s (29 irreducible k-points) on 4 vCPUs (AMD EPYC).", "Together these used 8.8 vCPU-minutes."]}}